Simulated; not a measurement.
{"material": "amorphous Ti₅₈Ca₂₄Si₁₂W₆", "nominal_atomic_percent": {"Ca": 24.0, "Si": 12.0, "Ti": 58.0, "W": 6.0}, "how_its_cells_were_made": "The learned potential PET-MAD-S 1.6 cooled 6 melts of about 100 atoms (starting temperature 1800 to 2100 K) at 20 to 24 K/ps, with its pressure corrected to DFT's, to 45% of their starting temperature, and then to 300 K in a few ps. VASP, in r²SCAN at one k-point, without spin, then relaxed each glass's atoms and volume at 0 K. So fast a quench leaves more disorder than a real glass has, and the composition may really crystallise or unmix.", "caution": "Some of these results are doubtful; see the notes after them.", "cell": "Number 6 of 6. One cell's values scatter about the glass's.", "atoms_in_the_cell": {"Ca": 24, "Si": 12, "Ti": 58, "W": 6}, "structure": {"method": "A learned potential's quench, relaxed in r²SCAN by VASP.", "cubic_cell_side_angstrom": 13.014, "positions_angstrom": {"Ca": [[2.07, 6.22, 9.17], [0.21, 4.35, 6.81], [4.39, 4.37, 11.19], [4.84, 4.58, 7.37], [11.36, 6.67, 9.91], [11.2, 2.38, 4.19], [12.35, 0.36, 7.66], [8.17, 4.25, 11.61], [5.56, 3.82, 1.51], [2.25, 1.66, 9.54], [10.9, 2.47, 10.29], [3.42, 0.58, 2.37], [5.19, 1.18, 12.17], [6.91, 2.1, 9.05], [4.65, 0.76, 6.65], [6.9, 0.6, 3.69], [0.58, 4.14, 11.87], [9.58, 5.25, 6.85], [7.29, 4.08, 4.67], [8.85, 0.76, 6.61], [3.17, 3.69, 4.29], [1.36, 0.78, 5.2], [7.34, 6.56, 9.13], [9.12, 2.66, 1.39]], "Si": [[12.28, 12.84, 10.52], [6.84, 11.44, 5.86], [1.31, 11.88, 1.19], [2.36, 12.06, 8.05], [6.69, 6.7, 5.93], [6.87, 8.71, 11.49], [4.37, 6.46, 1.67], [2.63, 6.36, 6.2], [3.44, 9.78, 10.95], [9.52, 12.9, 2.42], [11.89, 2.32, 0.42], [2.81, 2.69, 0.2]], "Ti": [[3.34, 11.75, 12.6], [7.66, 12.43, 0.7], [10.87, 12.27, 4.51], [2.11, 5.07, 1.48], [6.25, 6.7, 12.99], [6.01, 11.15, 11.7], [4.56, 9.02, 0.17], [5.52, 9.55, 9.24], [10.34, 10.75, 1.23], [0.84, 0.76, 12.54], [9.22, 10.3, 5.57], [9.74, 12.47, 9.82], [12.14, 10.45, 6.01], [11.08, 9.67, 3.68], [10.82, 5.68, 0.42], [10.06, 11.09, 7.89], [0.93, 2.43, 1.91], [0.12, 10.35, 8.41], [4.54, 11.23, 4.41], [1.99, 10.74, 5.92], [7.09, 11.68, 8.76], [0.78, 8.79, 10.61], [2.87, 10.36, 2.51], [12.49, 11.23, 12.5], [10.09, 5.6, 3.21], [0.64, 8.79, 4.21], [4.62, 7.77, 7.21], [7.48, 9.06, 7.19], [10.56, 8.63, 7.41], [1.06, 6.1, 4.17], [10.42, 0.09, 12.61], [12.49, 4.42, 2.19], [4.65, 10.69, 7.02], [8.0, 10.61, 3.2], [11.18, 10.11, 10.35], [12.06, 0.0, 1.79], [6.8, 6.77, 2.93], [7.96, 0.18, 11.29], [2.96, 6.95, 12.44], [9.06, 7.63, 12.15], [0.36, 11.42, 3.62], [6.12, 9.03, 4.94], [8.63, 9.47, 9.62], [9.77, 8.11, 1.92], [4.33, 12.03, 9.79], [7.33, 9.1, 1.06], [11.53, 7.2, 5.01], [2.71, 9.47, 8.44], [0.7, 8.12, 6.81], [8.85, 10.6, 12.02], [2.24, 7.76, 2.17], [4.39, 6.57, 4.32], [4.71, 7.52, 10.54], [11.54, 8.53, 12.67], [0.52, 7.02, 0.05], [1.52, 11.48, 10.51], [5.53, 11.17, 1.74], [8.78, 7.75, 4.71]], "W": [[8.41, 6.0, 1.18], [4.99, 8.76, 2.73], [1.8, 9.53, 12.95], [3.21, 8.69, 5.0], [12.91, 9.61, 1.69], [12.35, 7.04, 2.42]]}}, "density": {"method": "The volume that VASP's r²SCAN gave after the learned potential's quench.", "known_error": "Against 31 measured amorphous metals it was 3% high on average, and its root-mean-square error in a change was 9%.", "g_per_cm3": 3.9}, "resistivity": {"method": "Calculated by the Kubo–Greenwood formula, in r²SCAN without spin, by our plane-wave PAW DFT code, at 500 eV on a shifted 3×3×3 mesh. The formula's delta function is broadened to a half-width of 0.1 eV at 1/e of its height. The conductivity is averaged over the axes. The structure is VASP's relaxed one, with no thermal motion, so the temperature enters only by the Fermi function. Spin–orbit coupling, localisation beyond the cell, and a real sample's impurities, voids and surfaces are left out.", "known_error": "It narrowly missed our bar on 93 measured amorphous metals with under 40% of Mn, Fe and Co. It was about 10% low on average, and the root-mean-square error of the logarithm was 26% (32% among films), against 53% for one constant. By a split made afterwards, the 71 that are based on transition metals give 21% against 28%, with 83% of clearly different pairs in the right order, where our bar is 85%. All ten that measure over 300 µΩ cm came out at 0.4 to 0.7 of that. Only one of the 93 held nitrogen, and none was a boride or phosphide of an early transition metal.", "at_300_k_microohm_cm": 232.0, "at_other_broadenings_microohm_cm": {"0.05 eV": 233.0, "0.2 eV": 220.0, "0.4 eV": 215.0}, "notes_on_the_results": {"cautions": ["The ten checked alloys that were calculated at over 200 µΩ cm came out at 0.5 to 1.4 of their measured values, and mostly too low."]}}, "density_of_states": {"method": "Our sums over the same levels, in r²SCAN without spin, by our plane-wave PAW DFT code, each broadened by exp(−x²/s²) with s = 0.15 eV, and counting both spins.", "known_error": "It wasn't checked against measurements. A measured Sommerfeld coefficient is larger than the bare one, by the electrons' coupling to vibrations and spins.", "at_the_fermi_level_per_ev_and_atom": 1.1}, "notes_on_the_results": {"caution": ["Some or all of this alloy's cells have partly unmixed, into domains about as wide as a cell. So the values can depend on the cell's size, and needn't be a uniform glass's."]}, "run_times": ["r²SCAN ground state and Kubo–Greenwood sums in our DFT code (100 atoms): 416 s on 16 vCPUs (AMD EPYC)."]}